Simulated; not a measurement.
{"formula": "Rh2PdSn4", "space_group": "C2/m", "property": "Bader charges", "method": {"name": "r²SCAN, with Bader's analysis of the density", "program": "our DFT code", "known_error": "In our tests on over 100 crystals, our DFT code's and VASP's mean charges of an element differed by 0.01 e in the median, and by about 0.3 e at most, in perchlorates, where our DFT code's match a calculation with all the electrons."}, "notes": ["Sites are numbered by element in the order of the structure's list, and are given only where an element's atoms differ by 0.05 e or more.", "A Bader charge is not an oxidation state: in a salt it's usually smaller, and in an alloy it also counts how the atoms share the space.", "Our own script averages the atoms' charges, and gives any maximum of the density on a bond between two like atoms of a non-metal or metalloid to those atoms.", "Electrons between the atoms, as in an electride, count as an atom's unless the density has a maximum there.", "The values leave out spin–orbit coupling."], "structure": {"cell": {"a": 13.41, "b": 3.622, "c": 6.559, "beta": 116.52}, "sites": [["Rh", "4i", 0.2482, 0, 0.2995], ["Pd", "2a", 0, 0, 0], ["Sn", "4i", 0.1013, 0, 0.4692], ["Sn", "4i", 0.354, 0, 0.0313]], "relaxed_in": "r²SCAN", "starting_structure": "a calculated one from the Alexandria database"}, "values": {"mean_charges_e": {"Rh": -0.77, "Pd": -0.6, "Sn": 0.53}, "charges_of_unlike_sites_e": {"Sn1": 0.47, "Sn2": 0.59}, "mean_basin_volumes_Å3": {"Rh": 19.4, "Pd": 20.1, "Sn": 20.9}}, "ground_state": {"method": "r²SCAN", "program": "our DFT code", "energy_above_hull_meV_per_atom": 59, "magnetic_order": "none"}, "run_times": {"this_property": ["Our DFT code, r²SCAN single point with Bader charges (7 atoms, 648 k-points): 14 s on 16 vCPUs (Intel Xeon)."]}}